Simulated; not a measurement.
{"step": "AlH2(acac)* → AlH(acac)* + H*", "abbreviations": {"acac": "acetylacetonate, C5H7O2"}, "face": "Ni(111)", "about": "Part of a network of reactions for the thermal atomic layer deposition of Ni on itself. The slab was cut from the crystal at rev-vdW-DF2's lattice (a = 3.497 Å), and is 6.1 Å thick, with its lowest 50% of atoms held. It's a magnet in rev-vdW-DF2, with up to 0.7 μB on an atom, and the learned potentials that proposed its structures take no spin. In rev-vdW-DF2's tests of this slab with Cl, CO and an adatom, a finer k-mesh than the energies' moved an energy of adsorption by up to 0.01 eV (0.8%), a wider cell (where the site was the same) by 0.007 eV (0.4%), and more held layers by 0.01 eV (0.6%), where the percentages are of those energies' mean size. r²SCAN+rVV10 makes the clean slab a stronger magnet than rev-vdW-DF2 does (0.81 μB an atom against 0.65), and can stand apart on it: counted from CH₄ and H₂, it puts a C atom 0.48 eV higher, against at most 0.13 on the pure metals without spin.", "method": "Plane-wave PAW DFT in our DFT code. rev-vdW-DF2 made the structures and vibrations, from starts that learned potentials proposed, and r²SCAN+rVV10, optB88-vdW and RPBE are single points on those structures. optB88-vdW is close kin to rev-vdW-DF2, so their agreement shows little, and RPBE has no dispersion, so it binds large fragments too weakly. A star marks what is adsorbed. Each fragment is alone in its cell on a clean face, where a film that grows is crowded and rough. Energies are electronic, with no zero-point energy unless they say so. The slab is Ni64, with its lowest 32 atoms held, in a cell of 0.85 nm² by 22.5 Å, with a dipole correction. Its k-mesh is 2×2 shifted for structures and 3×3 shifted for energies, which are extrapolated from a Gaussian smearing of 0.2 eV. Each energy had a search for lower electronic states. rev-vdW-DF2's also tested for a magnet, and the other methods have spin only where it found one. Wavenumbers are with the slab held still, so by the reduced mass the stretch of a bond to one of its atoms is too low, by up to about half where that atom is much the lighter. Reactants and products are each at their lowest found, and apart, from runs that aren't among those timed here. Free molecules and solids were relaxed in rev-vdW-DF2 too, in cells and meshes of their own, and each method has one cutoff for them and the slab. Atoms count as bonded within 1.22 times the sum of their covalent radii plus 0.1 Å, and hollows of different stacking aren't told apart.", "search": "The learned potential PET-MAD began 18 scans and 40 guesses with the bonds half made, and refined the lowest, which it also tried at 24 other places. Another learned potential climbed from 32 copies of the lowest tops. DFT tried 4 of the lowest paths, and a lower one may exist. Moves between sites and conformers are taken to be faster than the step. One calculator jumped between all these structures, which is the likely cause of any warning on its trajectory's energy.", "known_errors": ["Against 15 barriers of small molecules on Ru, Rh, Ir and NiAl, derived from measurements (three are those of functionals that match molecular beams, one of them RPBE), the mean absolute error was 0.41 eV (46% of the mean size) in rev-vdW-DF2, 0.50 (55%) in r²SCAN+rVV10, 0.35 (39%) in optB88-vdW and 0.16 (18%) in RPBE. On average rev-vdW-DF2 put the 7 from the gas 0.56 eV (77%) too low, the 5 splittings on the surface 0.29 eV (31%) too low and the 3 recombinations 0.28 eV (22%) too high. In rev-vdW-DF2, 29 differences between them of over 0.2 eV (0.87 on average) were 58% off, and 86% had the right sign. So rev-vdW-DF2 missed our pass mark (0.2 eV and 25%, with differences under 50% off and 85% right in sign). RPBE met it. Trends between faces are barely tested. No measured case had a halogen, a precursor or a large ligand, or was on Mo or a silicide.", "In all 26 whole reactions that were checked against tabulated enthalpies (of metal halides, carbonyls and RuO₄), all four methods put the way from the gaseous precursor to the film too far uphill, by a mean 1.6 to 1.9 eV a molecule (47% to 57% of the mean size). Their spread doesn't show this error, and how it's shared among the steps is unknown.", "A random 162 steps were searched again on PET-MAD alone, about three times as hard and from another seed. In rev-vdW-DF2 its top was over 0.1 eV lower (about 14% of a typical barrier) in 24, and that much higher in 11. Only 10 of the lower ones were converged saddles that lead to the products, and those were at most 0.5 eV lower.", "As a test of the program alone, VASP made r²SCAN+rVV10 single points on the same structures for 1099 steps of smaller fragments without spin. Its barriers differed from our DFT code's by a mean 0.004 eV (0.6% of their mean size), and by at most 0.03."], "outcome": "The top is a saddle that was converged on DFT's forces, with a negative curvature along its mode. DFT relaxations from its two sides gave the structures before and after it. Those could stop at 0.05 eV/Å, so either may be a shelf and no true minimum. The Al–H distance is already 2.07 Å in the minimum before this saddle, as such a bond is stretched in the reactant too.", "top_above_the_reactants_eV": {"rev-vdW-DF2": 0.0, "r²SCAN+rVV10": 0.0, "optB88-vdW": 0.0, "RPBE": 0.0, "range": "0.00 eV, of values near zero (0.00 eV without RPBE)"}, "top_above_the_free_molecule_eV": {"rev-vdW-DF2": -2.15, "r²SCAN+rVV10": -2.48, "optB88-vdW": -2.07, "RPBE": -0.12, "range": "2.36 eV, 138% of their mean size (0.41 eV without RPBE)", "signs": "agree"}, "reaction_energy_eV": {"rev-vdW-DF2": -0.84, "r²SCAN+rVV10": -0.69, "optB88-vdW": -0.86, "RPBE": -1.61, "range": "0.92 eV, 92% of their mean size (0.17 eV without RPBE)", "signs": "agree"}, "rates": {"about": "By transition-state theory, at kT/h over the highest in free energy of the top and the two sides, with no tunnelling, diffusion or count of equivalent paths. Where two fragments meet, a constant is per site, and is to be multiplied by both coverages. The adsorbate's atoms vibrate harmonically on a rigid slab, with imaginary modes and those under 50 cm⁻¹ raised to that, which understates the entropy of what is loosely bound.", "°C": [200, 300, 400], "forward": {"rev-vdW-DF2_zero_point_change_to_the_top_eV": -0.02, "rev-vdW-DF2_prefactor_over_the_top_at_300_°C_per_s": "5.5e+12", "log10_rate_constant_per_s": {"rev-vdW-DF2": [12.9, 12.9, 12.9], "r²SCAN+rVV10": [12.9, 12.9, 12.9], "optB88-vdW": [12.9, 12.9, 12.9], "RPBE": [12.9, 12.9, 12.9], "range": [0.0, 0.0, 0.0], "range_without_RPBE": [0.0, 0.0, 0.0]}}, "backward": {"rev-vdW-DF2_zero_point_change_to_the_top_eV": -0.08, "rev-vdW-DF2_prefactor_over_the_top_at_300_°C_per_s": "5.2e+11", "log10_rate_constant_per_s": {"rev-vdW-DF2": [3.6, 5.1, 6.1], "r²SCAN+rVV10": [5.1, 6.3, 7.1], "optB88-vdW": [3.3, 4.8, 5.9], "RPBE": [-4.6, -1.7, 0.3], "range": [9.7, 8.0, 6.8], "range_without_RPBE": [1.8, 1.5, 1.2]}}, "from_the_gas": {"about": "Of an ideal gas that is trapped at every collision, and then either leaves or takes this step, on 15 sites a nm².", "collisions_per_site_and_s_at_10_Pa": [7100.0, 6500.0, 6000.0], "log10_chance_per_collision": {"rev-vdW-DF2": [0.0, 0.0, 0.0], "r²SCAN+rVV10": [0.0, 0.0, 0.0], "optB88-vdW": [0.0, 0.0, 0.0], "RPBE": [-4.6, -4.8, -5.0], "range": [4.6, 4.8, 5.0], "range_without_RPBE": [0.0, 0.0, 0.0]}}}, "in_rev-vdW-DF2": {"apart": {"AlH2(acac)*": "Al to 3 Ni; C to 1 Ni (×2); O to 1 Ni; H to 1 Ni (×2)", "AlH(acac)*": "Al to 3 Ni; H to 1 Ni", "H*": "H to 3 Ni"}, "along_the_path": {"before": {"eV_against_the_top_on_the_structures_mesh": 0.0, "parting_Al1–H17_Å": 2.07, "bonded": "Al to 3 Ni; C to 1 Ni (×2); O to 1 Ni; H to 1 Ni (×2)"}, "top": {"eV_against_the_top_on_the_structures_mesh": 0.0, "parting_Al1–H17_Å": 2.17, "bonded": "Al to 3 Ni; C to 1 Ni (×2); O to 1 Ni; H to 1 Ni (×2)"}, "after": {"eV_against_the_top_on_the_structures_mesh": -0.42, "parting_Al1–H17_Å": 3.63, "bonded": "Al to 4 Ni; C to 1 Ni (×2); H to 1 Ni; H to 3 Ni"}}, "at_the_top": {"bonds_to_the_slab_Å": {"Al1–Ni(s)": [2.3, 2.38, 2.5], "C8–Ni(s)": [2.22], "C10–Ni(s)": [2.0], "O15–Ni(s)": [2.16], "H16–Ni(s)": [1.6], "H17–Ni(s)": [1.5]}, "own_bonds_Å": {"C2–C6": 1.5, "Al1–O7": 1.82, "C6–O7": 1.31, "C6–C8": 1.42, "C8–C10": 1.48, "C10–C11": 1.51, "Al1–O15": 1.88, "C10–O15": 1.39, "Al1–H16": 1.79}, "bader_charge_e": 0.21, "bader_charges_e": {"Al1": 2.27, "C2": 0.02, "C6": 0.68, "O7": -1.3, "C8": -0.14, "C10": 0.44, "C11": 0.03, "O15": -1.22}, "work_function_eV": {"clean": 5.33, "with_it": 4.15}, "d_band_centre_of_the_bonded_atoms_when_clean_eV": -1.46, "moment_of_the_cell_μB": {"clean": 41.45, "with_it": 39.68}, "largest_move_of_a_slab_atom_Å": 0.25, "wavenumbers_cm-1": "161i 60 79 102 113 149 170 182 209 223 259 269 292 315 317 375 400 462 510 524 567 611 673 780 819 894 942 965 990 993 1004 1082 1177 1201 1339 1340 1354 1391 1395 1404 1407 1412 1439 1752 2890 2933 2962 2988 3007 3023 3042", "structure_Å": "Al1 0.00 0.00 1.82; C2 -3.58 -0.93 3.41; H3 -3.49 -1.97 3.05; H4 -4.58 -0.54 3.17; H5 -3.45 -0.95 4.51; C6 -2.49 -0.10 2.82; O7 -1.28 -0.56 2.99; C8 -2.78 1.16 2.20; H9 -3.78 1.54 2.42; C10 -1.75 2.22 2.05; C11 -1.96 3.48 2.86; H12 -1.25 4.26 2.55; H13 -1.78 3.24 3.93; H14 -2.99 3.86 2.75; O15 -0.42 1.81 2.05; H16 1.76 0.34 1.70; H17 0.36 -2.13 1.56; Ni(s) -0.97 0.31 -0.24; Ni(s) 0.29 -1.79 0.10; Ni(s) 1.62 0.35 0.11; Ni(s) -3.36 0.38 0.20; Ni(s) -2.17 2.51 0.11; Ni(s) 0.28 2.47 0.12"}}, "notes": ["No barrier was sought between the gas and its adsorbed state."], "doubts": ["Some of these results are doubtful; see the notes after them."], "notes_on_the_results": {"doubts": ["AlH2(acac)* is 0.20 eV higher in rev-vdW-DF2 in the lowest pose found with no bond past the usual limit.", "AlH2(acac)* has a pose 0.19 eV lower in rev-vdW-DF2 that counts as broken, though its Al–H distance is only 2.24 Å, so its energy depends on where a bond is taken to end."]}, "run_times": ["a search for a fragment's poses with the learned potential PET-MAD (81 atoms): 1,549 s on 16 vCPUs (Intel Xeon).", "a search for a step's saddles with the learned potential PET-MAD (81 atoms): 1,955 s on 16 vCPUs (Intel Xeon).", "rev-vdW-DF2 search for a saddle and its ends in our DFT code, with the learned potential PET-MAD choosing the steps, 5 runs (81 atoms): 304 to 6,481 s each on 16 vCPUs (AMD EPYC, Intel Xeon).", "rev-vdW-DF2 relaxation of a slab in our DFT code (64 atoms): 78 s on 16 vCPUs (AMD EPYC).", "rev-vdW-DF2 single point on a slab in our DFT code, with a search for lower electronic states, 3 runs (64 to 81 atoms): 145 to 497 s each on 16 vCPUs (AMD EPYC, Intel Xeon).", "r²SCAN+rVV10 single point on a slab in our DFT code, with a search for lower electronic states, 2 runs (64 to 81 atoms): 550 to 662 s each on 16 vCPUs (AMD EPYC, Intel Xeon).", "optB88-vdW single point on a slab in our DFT code, with a search for lower electronic states, 2 runs (64 to 81 atoms): 158 to 212 s each on 16 vCPUs (AMD EPYC).", "RPBE single point on a slab in our DFT code, with a search for lower electronic states, 2 runs (64 to 81 atoms): 243 to 316 s each on 16 vCPUs (AMD EPYC, Intel Xeon).", "searches for saddles and their ends with a learned potential, and not DFT (81 atoms): 30 s on one shared H100.", "rev-vdW-DF2 force constants of an adsorbate by finite differences in our DFT code, 3 runs (81 atoms): 756 to 2,171 s each on 16 vCPUs (AMD EPYC, Intel Xeon)."]}